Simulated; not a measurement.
{"formula": "Mo3Sb7", "space_group": "Im-3m", "property": "relaxed structure and ground state", "method": {"name": "vdW-DF-cx", "program": "VASP 6.6.1", "in_general": "The crystal is relaxed with density functional theory in VASP, a plane-wave PAW code, using vdW-DF-cx, a nonlocal van der Waals functional, with spin. DFT starts from a learned potential's guess (PET-MAD or PET-OMat) where that lies near the starting structure, and from the starting structure too where the guess goes far. A few collinear magnetic orders are tried wherever a moment survives, and the relaxation keeps the starting symmetry unless such an order lowers it. All this is at 0 K, for perfectly ordered crystals, without zero-point energy, spin–orbit coupling or a Hubbard U. VASP gives the energies, forces and stresses, and our own optimiser moves the atoms and the cell, with the stress corrected for the finite cutoff."}, "structure": {"cell": {"a": 9.568}, "sites": [["Mo", "12e", 0.3425, 0, 0], ["Sb", "12d", 0.25, 0, 0.5], ["Sb", "16f", 0.1613, 0.1613, 0.1613]], "relaxed_in": "vdW-DF-cx", "starting_structure": "a calculated one from the Alexandria database", "before_relaxation": {"space_group": "Im-3m", "cell": {"a": 9.648}, "sites": [["Mo", "12e", 0.3409, 0, 0], ["Sb", "12d", 0.25, 0, 0.5], ["Sb", "16f", 0.1603, 0.1603, 0.1603]]}}, "values": {"volume_Å3_per_atom": 21.9, "density_g_per_cm3": 8.65, "formation_energy_eV_per_atom": -0.031, "band_gap_eV": 0.0, "magnetic_order": "none"}, "notes_on_the_results": {"notes": ["Relaxed Mo₃Sb₇: space group Im-3m, 20 atoms in the primitive cell, 21.90 Å³ per atom, 8.65 g/cm³", "Neighbours: Mo has 8 Sb (4 at 2.79 and 4 at 2.83 Å) and 1 Mo at 3.01 Å. Sb1 has 4 Mo at 2.83 Å and 4 Sb at 3.38 Å. Sb2 has 3 Mo at 2.79 Å and 4 Sb (1 at 2.94 and 3 at 3.09 Å).", "Formation energy: −0.031 eV per atom, from bcc Mo (space group Im-3m) and rhombohedral Sb (space group R-3m).", "Magnetism: no moments. No lower state came from starting with parallel or opposed spins.", "Band gap (vdW-DF-cx): none, so it is a metal. The density of states at the Fermi level, averaged over about 0.1 eV, is 0.95 per eV per atom."]}, "run_times": {"this_calculation": ["The learned potential PET-MAD, first guess at the structure, which DFT may not use (20 atoms): 14 s on 4 vCPUs (AMD EPYC).", "VASP, vdW-DF-cx single point, 9 runs: from 91 s (20 atoms, 4×4×4 k-mesh, light settings) to 28 min (40 atoms, 32 k-points, spin-polarised, light settings) on 32 vCPUs, summing to 81 min.", "The learned potential PET-OMat, finite-difference Hessian to precondition DFT's relaxation (20 atoms): 8 s on 4 vCPUs (Intel Xeon).", "VASP, vdW-DF-cx relaxation (20 atoms, 4×4×4 k-mesh, 4 steps): 8.0 min on 32 vCPUs (AMD EPYC).", "VASP, vdW-DF-cx single point with band energies (20 atoms, 5×5×5 k-mesh, bands at 32 k-points): 10 min on 32 vCPUs (AMD EPYC).", "Together these used 53 vCPU-hours."]}}